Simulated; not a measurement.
{"formula": "BaI2", "space_group": "Pnma", "property": "relaxed structure and ground state", "method": {"name": "optB86b-vdW", "program": "VASP 6.6.1", "in_general": "The crystal is relaxed with density functional theory in VASP, a plane-wave PAW code, using optB86b-vdW, a nonlocal van der Waals functional, with spin. DFT starts from a learned potential's guess (PET-MAD or PET-OMat) where that lies near the starting structure, and from the starting structure too where the guess goes far. A few collinear magnetic orders are tried wherever a moment survives, and the relaxation keeps the starting symmetry unless such an order lowers it. All this is at 0 K, for perfectly ordered crystals, without zero-point energy, spin–orbit coupling or a Hubbard U. VASP gives the energies, forces and stresses, and our own optimiser moves the atoms and the cell, with the stress corrected for the finite cutoff.", "caveats": ["Spin–orbit coupling, which is left out, may narrow this gap. In our tests on 207 iodides, pooled over methods from PBE and r²SCAN to hybrids and G₀W₀, it took 0.2 eV off the gap in the median, and up to 0.5."]}, "values": {"volume_Å3_per_atom": 41.23, "density_g_per_cm3": 5.25, "formation_energy_eV_per_atom": -1.883, "band_gap_eV": 3.22, "least_direct_gap_eV": 3.22, "magnetic_order": "none"}, "structure": {"cell": {"a": 8.835, "b": 5.253, "c": 10.662}, "sites": [["Ba", "4c", 0.2488, 0.25, 0.1214], ["I", "4c", 0.0276, 0.25, 0.8312], ["I", "4c", 0.144, 0.25, 0.4311]], "relaxed_in": "optB86b-vdW", "starting_structure": "a measured one from the Crystallography Open Database", "before_relaxation": {"space_group": "Pnma", "cell": {"a": 8.922, "b": 5.304, "c": 10.695}, "sites": [["Ba", "4c", 0.2366, 0.25, 0.1215], ["I", "4c", 0.029, 0.25, 0.8387], ["I", "4c", 0.1393, 0.25, 0.4265]]}}, "measured": ["Measured at an unlisted temperature: a = 8.922 Å, b = 5.304 Å and c = 10.695 Å (Brackett et al., Journal of Physical Chemistry 67, 2132, 1963; COD 1527184). The relaxed volume is 2.2% smaller. In the measured cell, the relaxed fractional coordinates put every atom within 0.11 Å of its measured place."], "notes_on_the_results": {"notes": ["Relaxed BaI₂: space group Pnma, 12 atoms in the primitive cell, 41.23 Å³ per atom, 5.25 g/cm³", "Neighbours: Ba has 9 I at 3.43 to 3.97 Å. I1 has 5 Ba (2 at 3.62, 1 at 3.66 and 2 at 3.97 Å). I2 has 4 Ba (1 at 3.43, 2 at 3.45 and 1 at 3.54 Å).", "Formation energy: −1.883 eV per atom, from bcc Ba (space group Im-3m) and solid I₂ (space group Cmce).", "Magnetism: no moments survive from a start with parallel spins.", "Band gap (optB86b-vdW): 3.22 eV, direct, at Γ. Spin–orbit coupling, which is left out, may narrow this gap. In our tests on 207 iodides, pooled over methods from PBE and r²SCAN to hybrids and G₀W₀, it took 0.2 eV off the gap in the median, and up to 0.5."]}, "run_times": {"this_calculation": ["VASP, optB86b-vdW single point (12 atoms, 8 k-points, spin-polarised, light settings): 91 s on 16 vCPUs (Intel Xeon).", "The learned potential PET-OMat, finite-difference Hessian to precondition DFT's relaxation, 2 runs (12 atoms): 11 to 13 s each on 4 vCPUs (AMD EPYC).", "VASP, optB86b-vdW relaxation, 2 runs (12 atoms): 4.0 min (8 k-points, 5 steps) and 4.8 min (54 k-points, 3 steps) on 16 vCPUs.", "VASP, optB86b-vdW single point with band energies (12 atoms, 24 k-points, bands at 72 k-points): 2.7 min on 16 vCPUs (AMD EPYC).", "Together these used 3.5 vCPU-hours."]}}